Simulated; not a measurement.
{"formula": "C12H10O4PbS2", "space_group": "C2/c", "property": "band gap", "method": {"name": "HSE06, without phonons or spin–orbit coupling, but for the values that name the coupling", "program": "dft", "known_error": ""}, "notes": ["HSE06's band edges were sought on its k-mesh, at points where the ground state's bands lie at or near their edges, and where its own levels pointed to a narrower gap. So a place that symmetry doesn't fix is usually taken from those bands, and is only rough.", "The change that spin–orbit coupling makes to the gap is from HSE06 made self-consistent with it.", "Coordinates of k are in the reciprocal axes of the conventional cell."], "values": {"band_gap_eV": 2.5, "gap_type": "indirect, but nearly direct", "valence_top_at": "near k = (1, 0.28, 0)", "conduction_bottom_at": "near k = (1, 0.45, 0)", "least_direct_gap_eV": 2.53, "least_direct_gap_at": "near k = (1, 0.4, 0)", "band_gap_with_spin_orbit_eV": 2.49, "least_direct_gap_with_spin_orbit_eV": 2.51}, "structure": {"cell": {"a": 19.578, "b": 3.969, "c": 16.488, "beta": 90.18}, "sites": [["Pb", "4e", 0, 0.1614, 0.25], ["H", "8f", 0.0476, 0.4708, 0.0457], ["H", "8f", 0.0553, 0.0386, 0.0267], ["H", "8f", 0.12, 0.2564, 0.0827], ["H", "8f", 0.2383, 0.4446, 0.2783], ["H", "8f", 0.2305, 0.1907, 0.5784], ["C", "8f", 0.0845, 0.2712, 0.0317], ["C", "8f", 0.0974, 0.2537, 0.8784], ["C", "8f", 0.1216, 0.339, 0.9557], ["C", "8f", 0.1415, 0.3257, 0.8106], ["C", "8f", 0.2039, 0.4904, 0.8269], ["C", "8f", 0.2226, 0.4325, 0.4038], ["O", "8f", 0.0379, 0.1162, 0.8705], ["O", "8f", 0.1825, 0.5081, 0.4668], ["S", "8f", 0.1185, 0.2206, 0.7142]], "relaxed_in": "r²SCAN+rVV10", "starting_structure": "a measured one from the Crystallography Open Database"}, "ground_state": {"method": "r²SCAN+rVV10", "program": "dft", "energy_above_hull_meV_per_atom": 269, "band_gap_eV": 1.88, "band_gap_with_spin_orbit_eV": 1.86, "magnetic_order": "none"}, "notes_on_the_results": {"notes": ["At their nearest, the two edges' k-points lie 0.26 Å⁻¹ apart."]}, "run_times": {"this_property": ["HSE06 single point with band energies (58 atoms, 20 k-points, bands at 6 k-points): 2.3 min on 32 vCPUs (Intel Xeon).", "HSE06 single point with band energies (58 atoms, 12 k-points, bands at 3 k-points): 64 s on 16 vCPUs (Intel Xeon).", "HSE06+SOC single point with band energies (58 atoms, 12 k-points, bands at 3 k-points): 3.7 min on 32 vCPUs (Intel Xeon).", "Together these used 3.5 vCPU-hours."]}}